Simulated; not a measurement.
{"formula": "Fe8Co", "space_group": "I4/mmm", "property": "magnetocrystalline anisotropy and orbital moments", "method": {"name": "r²SCAN with spin–orbit coupling, in the projected form, by second variation, summed by tetrahedra, without the spins' canting", "program": "dft", "known_error": "On 20 ferromagnetic metals in our tests, given their measured structures and orders, it had the measured easy direction for 16 and the anisotropy constant within a factor of two for 10, but another order can reverse its sign. r²SCAN has no unique form for spins that can tilt. On 60 random magnets with small cells, in the DFT code but with smearing, older PAW data and coarser k-meshes, the spin–orbit part in its multicollinear form, which we trust less, differed from the projected form's by a median of 21%, and had the other sign for 6."}, "notes": ["The anisotropy is for 0 K, and includes the dipolar energy. We haven't tested the orbital moments against measurements.", "An element's sites are numbered as they come in the structure.", "The remaining notes are on the crystal's structure and ground state.", "r²SCAN puts the magnetic metals Cr, Fe and Co too low in energy beside many of their compounds, so one that has been made can seem unstable, most of all where that element is among its competing phases.", "r²SCAN can give a metal moments that are too large, or that the real one lacks, and can choose the wrong order."], "caution": "Some of these results are doubtful; see the notes after them.", "values": {"anisotropy_constant_MJ_per_m3": 0.052, "anisotropy_energy_meV_per_magnetic_atom": 0.0038, "easy_axis": "c", "direction_is_clear_of_the_k_point_error": false, "spin_magnetisation_T": 2.57, "orbital_moments_μB": {"spins along c": {"Fe1": 0.047, "Fe2": 0.048, "Co": 0.07}, "spins along a": {"Fe1": 0.047, "Fe2": 0.048, "Co": 0.069}}}, "structure": {"cell": {"a": 8.588, "c": 2.843}, "sites": [["Fe", "8h", 0.3355, 0.3355, 0], ["Fe", "8i", 0.3344, 0, 0], ["Co", "2a", 0, 0, 0]], "relaxed_in": "r²SCAN", "starting_structure": "a calculated one from the Alexandria database"}, "ground_state": {"method": "r²SCAN", "program": "dft", "energy_above_hull_meV_per_atom": 2, "magnetic_order": "ferromagnetic"}, "notes_on_the_results": {"notes": ["Spin–orbit coupling is added to the collinear state by second variation. In r²SCAN the spin moments within atomic spheres are Fe1 2.88, Fe2 2.77, Co 1.91 μB. The magnetic atoms are taken to be those of Fe1, Fe2 and Co.", "The easy axis comes out as c. Spins at right angles to it, along a, cost 0.0038 meV per magnetic atom more, so K = 0.052 MJ/m³, to within about 0.028 from the k-points and how they are summed. K is too near its error, so which direction is easier isn't settled.", "In meV per magnetic atom, the energy along a less that along c is made of +0.0075 from spin–orbit coupling in second variation with smearing, −0.0041 from removing the smearing and +0.0003 from the dipolar fields between the atoms (without a sample's shape). Half the change in each element's spin–orbit energy is Fe +0.0032, Co +0.0042. That splits what two elements cause together equally between them, and would add up to the first part if second order were exact. The shares leave out what removing the smearing adds, so they are at best a rough guide to which element causes the anisotropy.", "Orbital moments are means over a site's atoms, projected on orthogonalised (Löwdin) atomic orbitals, in second variation, and positive where parallel to the atom's spin.", "The anisotropy field 2|K|/M would be 0.051 T and the hardness 0.10, but no field, magnetic hardness or energy product is given as a value, since K's sign isn't settled.", "The dipolar part is summed over the spin density of the run without spin–orbit coupling. It leaves out each atom's field on itself, taking an atom to be all the points that lie nearest to it.", "In its projected form, r²SCAN sees the spin density only along the direction that is being tested, so a tilt of the spins away from that direction has no exchange field. Symmetry lets the spins cant when they lie along some of these directions. The projected form leaves out the energy of that canting, which can exceed the whole anisotropy, and reverse its sign.", "The finest k-mesh has 3,000 points. The directions' energies are summed on it by tetrahedra, which have no smearing but converge more slowly with the k-mesh. The density, the spin and orbital moments and the elements' shares have a Gaussian smearing of 0.1 eV. The PAW data and the cutoff, of 561 eV, are the defaults of the DFT code."]}, "run_times": {"this_property": ["r²SCAN single point (9 atoms, 375 k-points, spin-polarised): 23 s on 4 vCPUs (Intel Xeon).", "NumPy and SciPy, dipolar sum over the spin density: 6 s on 4 vCPUs (Intel Xeon).", "r²SCAN single point with force-theorem magnetic anisotropy, continued from the converged state (9 atoms, 375 k-points, 3,000-point k-mesh for the non-self-consistent bands, spin-polarised): 3.9 min on 4 vCPUs (Intel Xeon).", "Together these used 17 vCPU-minutes."]}}